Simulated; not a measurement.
{"formula": "C22H36N4O8", "space_group": "P-1", "property": "refractive index and optical absorption", "method": {"name": "r²SCAN+rVV10 by independent particles, moved to HSE06's gap, without excitons, local fields, phonons or spin–orbit coupling", "program": "dft", "known_error": "In our tests on three crystals of molecules or rare-gas atoms the refractive index was 6 to 9% too high, partly because their relaxed cells are denser than the measured ones."}, "notes": ["Local fields, which are strong in a molecule or a molecular ion, would lower the index most along its bonds, and can halve the birefringence, though they hardly changed a carbonate's.", "The onsets rest on HSE06's gap, which is too narrow in such crystals, and leave out excitons, which lower a real edge and so take back much of that error, or reverse it. In our two tests, that gap lay 0.3 and 0.4 eV above the measured edge of absorption.", "Coordinates of k are in the reciprocal axes of the conventional cell.", "The remaining notes are on the crystal's structure and ground state.", "In a crystal of molecules, the gap in r²SCAN+rVV10 was typically 35 to 45% narrower than by G₀W₀ in our tests."], "values": {"refractive_index_at_long_wavelengths": 1.65, "electronic_permittivity": 2.73, "refractive_index_at_589_nm": 1.68, "refractive_index_at_589_nm_by_polarisation": {"at 22° from a": 1.55, "at 47° from b": 1.71, "at 29° from c": 1.76}, "birefringence_at_long_wavelengths": 0.182, "birefringence_at_589_nm": 0.21, "abbe_number": 34, "onset_of_direct_absorption_at_1_per_μm_eV": 4.9, "onset_above_band_gap_eV": 0.0, "onset_of_direct_absorption_at_10_per_μm_eV": 4.9, "direct_absorption_at_589_nm_per_μm": 0, "efficiency_of_an_ideal_solar_cell_0.5_μm_thick_by_direct_absorption_percent": 0.0}, "structure": {"cell": {"a": 7.644, "b": 9.038, "c": 9.102, "alpha": 72.05, "beta": 76.2, "gamma": 79.05}, "sites": [["C", "2i", 0.0076, 0.2565, 0.4732], ["C", "2i", 0.0525, 0.5985, 0.6205], ["C", "2i", 0.0987, 0.2579, 0.2183], ["C", "2i", 0.1034, 0.1661, 0.371], ["C", "2i", 0.1761, 0.2208, 0.0679], ["C", "2i", 0.2929, 0.9669, 0.7392], ["C", "2i", 0.3147, 0.6986, 0.1849], ["C", "2i", 0.3215, 0.651, 0.9435], ["C", "2i", 0.3576, 0.1257, 0.681], ["C", "2i", 0.4196, 0.6983, 0.7746], ["C", "2i", 0.4382, 0.7149, 0.2841], ["H", "2i", 0.0157, 0.7791, 0.3999], ["H", "2i", 0.0301, 0.5059, 0.8648], ["H", "2i", 0.1279, 0.4952, 0.5893], ["H", "2i", 0.1689, 0.0472, 0.403], ["H", "2i", 0.1829, 0.7118, 0.9585], ["H", "2i", 0.1928, 0.9612, 0.673], ["H", "2i", 0.2088, 0.8, 0.1673], ["H", "2i", 0.2276, 0.9461, 0.8637], ["H", "2i", 0.2472, 0.593, 0.2472], ["H", "2i", 0.2438, 0.2176, 0.6904], ["H", "2i", 0.312, 0.5249, 0.9777], ["H", "2i", 0.3413, 0.6707, 0.7014], ["H", "2i", 0.3622, 0.7117, 0.4028], ["H", "2i", 0.4011, 0.1275, 0.8959], ["H", "2i", 0.4309, 0.146, 0.5591], ["H", "2i", 0.4193, 0.9595, 0.2033], ["H", "2i", 0.4494, 0.3803, 0.7102], ["H", "2i", 0.4446, 0.3675, 0.238], ["O", "2i", 0.1474, 0.3204, 0.9418], ["O", "2i", 0.2696, 0.0873, 0.0735], ["O", "2i", 0.4215, 0.6868, 0.0386], ["O", "2i", 0.4497, 0.858, 0.7178], ["N", "2i", 0.003, 0.4006, 0.2267], ["N", "2i", 0.4802, 0.1364, 0.7809]], "relaxed_in": "r²SCAN+rVV10", "starting_structure": "a measured one from the Crystallography Open Database"}, "ground_state": {"method": "r²SCAN+rVV10", "program": "dft", "energy_above_hull_meV_per_atom": 179, "magnetic_order": "none"}, "notes_on_the_results": {"notes": ["Every transition is moved up by 0.81 eV, which makes the least direct gap 4.90 eV, as in HSE06. That is also its band gap.", "The transition across r²SCAN+rVV10's least direct gap, at the zone-boundary point k = (0.5, 0, 0.5), is allowed: its Kane energy 2|p|²/m is 1.64 eV, as a mean over polarisations.", "Some polarisation reaches 1 per μm at 4.90 eV, and at 6.14 eV all of them do, a spread of 1.24 eV. The first polarisation lies at 25° from c and the last at 45° from c, 28° apart.", "Up to 12 eV, the mean ε₂, smoothed by 0.1 eV, has peaks of 2.4 at 5.1 eV, 1.6 at 6.5 eV and 1.4 at 7.4 eV.", "The remaining notes are on the crystal's structure and ground state.", "Its volume ends 6% smaller than in the measured structure from which it began. The calculation leaves out thermal and zero-point expansion."]}, "run_times": {"this_property": ["HSE06 single point with band energies (70 atoms, 8 k-points, bands at 4 k-points): 25 s on 16 vCPUs (Intel Xeon).", "r²SCAN+rVV10 single point with independent-particle optics (70 atoms, 36 k-points, 248 bands, k·p interpolation between the k-points): 51 s on 16 vCPUs (AMD EPYC).", "r²SCAN+rVV10 single point with independent-particle optics (70 atoms, 36 k-points, 1 k-point for the optics, 100 empty bands): 32 s on 16 vCPUs (AMD EPYC).", "Together these used 29 vCPU-minutes."]}}